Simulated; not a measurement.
{"formula": "Cs2SnS2", "space_group": "P2_1/c", "property": "relaxed structure and formation energy", "method": {"name": "r²SCAN+rVV10", "program": "dft"}, "notes": ["A learned potential took the relaxation's first steps, and DFT finished it. No distortion of lower symmetry was looked for, except any that an order of spins or orbitals brings, so the crystal may be unstable against one.", "The values with spin–orbit coupling rest on a further run, with no atom moved. All the others leave it out.", "The hull is built from a list of measured and predicted phases of these elements, in the same method. Most of those were relaxed by a learned potential and then loosely by DFT, which in a few left the potential's cell as it was.", "A label such as Cs1 counts that element's sites, in the structure's order.", "The formation energy is relative to bcc Cs, grey Sn and orthorhombic S₈.", "Our list of phases has no other structure of this formula, so none was compared.", "The gap in r²SCAN+rVV10 is typically 20 to 30% too narrow, by our tests."], "structure": {"cell": {"a": 9.967, "b": 8.734, "c": 9.061, "beta": 110.79}, "sites": [["Cs", "4e", 0.0553, 0.2127, 0.0373], ["Cs", "4e", 0.3148, 0.6266, 0.9736], ["Sn", "4e", 0.3514, 0.1222, 0.9017], ["S", "4e", 0.1416, 0.544, 0.2562], ["S", "4e", 0.4393, 0.5167, 0.6683]], "relaxed_in": "r²SCAN+rVV10", "before_relaxation": {"source": "a calculated one from the Alexandria database", "space_group": "P2_1/c", "cell": {"a": 10.654, "b": 9.214, "c": 8.873, "beta": 108.41}, "sites": [["Cs", "4e", 0.0493, 0.2346, 0.0342], ["Cs", "4e", 0.3329, 0.6457, 0.9896], ["Sn", "4e", 0.3492, 0.1104, 0.9162], ["S", "4e", 0.1524, 0.549, 0.2745], ["S", "4e", 0.456, 0.5274, 0.6796]]}}, "values": {"formation_energy_eV_per_atom": -1.109, "energy_above_hull_meV_per_atom": 75, "cohesive_energy_eV_per_atom": 3.34, "band_gap_eV": 1.85, "gap_is_direct": true, "least_direct_gap_eV": 1.85, "density_g_per_cm3": 4.04, "volume_Å3_per_atom": 36.87, "magnetic_order": "none", "formation_energy_with_spin_orbit_eV_per_atom": -1.107, "band_gap_with_spin_orbit_eV": 1.85, "least_direct_gap_with_spin_orbit_eV": 1.85, "dimensions_of_bonding": 3, "is_polar": false, "nearest_neighbours_Å": {"Sn–S": 2.5, "Cs–S": 3.43}, "neighbours": {"Cs1": "5 S at 3.43 to 4.10 Å, 2 Sn at 3.66 and 3.84 Å and 2 Cs at 3.87 and 3.92 Å [1 more S at 4.92 Å]", "Cs2": "5 S at 3.53 to 3.63 Å", "Sn": "3 S (1 at 2.50 and 2 at 2.56 Å) [SnS₃ trigonal pyramid]", "S1": "1 Sn at 2.50 Å and 6 Cs at 3.43 to 3.72 Å", "S2": "2 Sn at 2.56 Å (88° apart) and 4 Cs (3 at 3.53 to 3.58 and 1 at 4.10 Å)"}, "shortest_distances_of_other_pairs_Å": {"Sn–Sn": 3.57}, "lowest_mixture_of_other_formulas": [{"formula": "Cs3SnS3", "space_group": "C2/c", "share_of_atoms": 0.933, "formation_energy_eV_per_atom": -1.268, "structure_is_by_analogy": true}, {"formula": "Sn", "share_of_atoms": 0.067}], "energy_above_that_mixture_meV_per_atom": 75}, "notes_on_the_results": {"notes": ["Through its 3 S, Sn shares an edge with 1 Sn. That count leaves out Cs.", "No moments survive from a start with parallel spins.", "The band gap is direct, at Γ."], "on_the_method": {"known_error": "On compounds with a large volume per atom in our tests, it missed measured formation enthalpies by 0.06 eV per atom and volumes by 1.7% on average. Its competing phases and elements may have used any of our builds. Put on one zero, their energies agreed within 0.13 meV per atom in nine of ten, but about one magnetic run in fifty ended in another state."}}, "run_times": {"relaxation_and_ground_state": ["The learned potential PET-MAD, first guess at the structure, which DFT may not use (20 atoms): 11 s on 4 vCPUs (AMD EPYC).", "r²SCAN+rVV10 single point (20 atoms, 18 k-points, spin-polarised): 20 s on 16 vCPUs (Intel Xeon).", "r²SCAN+rVV10 single point (20 atoms, 12 k-points): 16 s on 4 vCPUs (Intel Xeon).", "r²SCAN+rVV10 relaxation, 2 runs (20 atoms): 21 s (60 k-points, 2 steps) and 32 s (18 k-points, 8 steps) on 16 vCPUs (Intel Xeon).", "r²SCAN+rVV10 single point with band energies, 2 runs (20 atoms, 16 k-points): 12 s (bands at 59 k-points) and 18 s (bands at 5 k-points) on 16 vCPUs.", "r²SCAN+rVV10+SOC single point with band energies (20 atoms, 12 k-points, bands at 13 k-points): 32 s on 16 vCPUs (Intel Xeon).", "Together these used 38 vCPU-minutes."]}}